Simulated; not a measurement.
{"formula": "YZr2InN", "space_group": "P4/mmm", "property": "plasma frequency and Fermi velocity", "method": {"name": "r²SCAN", "program": "The DFT code and BoltzTraP2 26.3.1", "known_error": "In our tests on 28 metals, its plasma frequencies missed the measured ones by 13% in the median and were mostly too high, most of all in the magnets Fe and FeSn, at 1.7 and 2.6 times the measured."}, "notes": ["BoltzTraP2 interpolated the bands from 210 irreducible k-points. The sums over the Fermi surface are at 300 K, without spin–orbit coupling. The plasma frequency is Drude's, unscreened. All electrons are taken to have one mean free path λ, which isn't calculated. Correlations that make electrons heavier are left out."], "structure": {"cell": {"a": 4.508, "c": 4.803}, "sites": [["Y", "1a", 0, 0, 0], ["Zr", "2e", 0, 0.5, 0.5], ["In", "1c", 0.5, 0.5, 0], ["N", "1b", 0, 0, 0.5]], "relaxed_in": "r²SCAN", "starting_structure": "a calculated one from the Alexandria database"}, "values": {"plasma_frequency_eV": 3.49, "rms_fermi_velocity_1e5_m_per_s": 3.52, "resistivity_times_mean_free_path_1e-16_ohm_m2": 15.5, "lowest_plasma_frequency_eV": 3.34, "highest_plasma_frequency_eV": 3.77, "resistivity_times_mean_free_path_along_best_axis_1e-16_ohm_m2": 13.0, "resistivity_times_mean_free_path_along_worst_axis_1e-16_ohm_m2": 17.1}, "ground_state": {"method": "r²SCAN", "program": "dft", "energy_above_hull_meV_per_atom": 99, "magnetic_order": "none"}, "notes_on_the_results": {"notes": ["The plasma frequency is 3.34 eV in the ab plane and 3.77 along c, with a root mean square of 3.49. On their own k-mesh, these sums have 0.73 states per eV and atom at the Fermi level.", "The resistivity times λ is 17.1 × 10⁻¹⁶ Ω m² in the ab plane and 13.0 along c, with a harmonic mean of 15.5."]}, "run_times": {"this_property": ["r²SCAN single point with band energies, 3 runs (5 atoms, 432 k-points): from 9 s (bands at 210 k-points) to 16 s (bands at 84 k-points) on 4 vCPUs, summing to 37 s.", "BoltzTraP2, band interpolation and Boltzmann transport, 2 runs (5 atoms, 4 bands): 4 s (84 irreducible k-points) and 5 s (210 irreducible k-points) on 4 vCPUs (AMD EPYC).", "Together these used 3.1 vCPU-minutes."]}}